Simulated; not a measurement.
{"formula": "Ca2NiPtP2", "space_group": "Pmc2_1", "property": "Bader charges", "method": {"name": "r²SCAN, with Bader's analysis of the density", "program": "our DFT code", "known_error": "In our tests on over 100 crystals, our DFT code's and VASP's mean charges of an element differed by 0.01 e in the median, and by about 0.3 e at most, in perchlorates, where our DFT code's match a calculation with all the electrons."}, "notes": ["Sites are numbered by element in the order of the structure's list, and are given only where an element's atoms differ by 0.05 e or more.", "A Bader charge is not an oxidation state: in a salt it's usually smaller, and in an alloy it also counts how the atoms share the space.", "Our own script averages the atoms' charges, and gives any maximum of the density on a bond between two like atoms of a non-metal or metalloid to those atoms.", "Electrons between the atoms, as in an electride, count as an atom's unless the density has a maximum there.", "The values leave out spin–orbit coupling."], "structure": {"cell": {"a": 4.354, "b": 8.1, "c": 6.357}, "sites": [["Ca", "2a", 0, 0.0937, 0], ["Ca", "2a", 0, 0.3731, 0.4536], ["Ni", "2b", 0.5, 0.3394, 0.0763], ["Pt", "2b", 0.5, 0.1616, 0.6924], ["P", "2b", 0.5, 0.1259, 0.3121], ["P", "2b", 0.5, 0.4367, 0.7599]], "relaxed_in": "r²SCAN", "starting_structure": "a calculated one, made by putting other elements into a structure from the Materials Project or the Crystallography Open Database and relaxing it with the learned potential PET-OMat"}, "values": {"mean_charges_e": {"Ca": 1.42, "Ni": -0.2, "Pt": -0.91, "P": -0.87}, "charges_of_unlike_sites_e": {"P1": -0.95, "P2": -0.79}, "mean_basin_volumes_Å3": {"Ca": 13.2, "Ni": 16.6, "Pt": 25.0, "P": 22.0}}, "ground_state": {"method": "r²SCAN", "program": "our DFT code", "energy_above_hull_meV_per_atom": 7, "magnetic_order": "none"}, "run_times": {"this_property": ["Our DFT code, r²SCAN single point with Bader charges (12 atoms, 420 k-points): 20 s on 16 vCPUs (AMD EPYC)."]}}